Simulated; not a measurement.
{"formula": "TaNb2WSe8", "space_group": "Imm2", "property": "band gap", "method": {"name": "HSE06, without phonons or spin–orbit coupling", "program": "dft", "known_error": "In our one test on a magnet of a 4d or 5d metal HSE06's gap was about 2 eV wider than the measured one, and in 44 magnetic insulators of 3d metals it missed by 0.7 eV on average."}, "notes": ["Whether the gap is direct is judged in the zone of the magnetic cell, which is twice as large as the crystal's primitive cell and folds its bands.", "HSE06 with spin–orbit coupling isn't set up here for magnets.", "Spin–orbit coupling, which is left out, may change this gap.", "An atomic sphere holds only a third to three quarters of a 4d or 5d ion's spin.", "The remaining notes are on the crystal's structure and ground state.", "r²SCAN+rVV10 can give a metal moments that are too large, or that the real one lacks, and can choose the wrong order."], "caution": "Some of these results are doubtful; see the notes after them.", "structure": {"cell": {"a": 3.424, "b": 25.707, "c": 5.937}, "sites": [["Ta", "2a", 0, 0, 0], ["Nb", "4d", 0, 0.2499, 0.0064], ["W", "2b", 0, 0.5, 0.0137], ["Se", "4d", 0, 0.0628, 0.344], ["Se", "4d", 0, 0.1846, 0.6735], ["Se", "4d", 0, 0.3155, 0.6739], ["Se", "4d", 0, 0.4351, 0.3379]], "relaxed_in": "r²SCAN+rVV10", "starting_structure": "a calculated one, made by putting other elements into a structure from the Materials Project or the Crystallography Open Database and relaxing it with the learned potential PET-OMat"}, "values": {"band_gap_eV": 0.09, "gap_type": "indirect", "least_direct_gap_eV": 0.39, "band_gap_with_spin_orbit_eV": null, "sizes_of_the_largest_moments_within_atomic_spheres_μB": {"Nb": 0.56, "W": 0.25, "Ta": 0.23}}, "ground_state": {"method": "r²SCAN+rVV10", "program": "dft", "energy_above_hull_meV_per_atom": 14, "band_gap_eV": 0.0, "band_gap_with_spin_orbit_eV": 0.0, "magnetic_order": "antiferromagnetic"}, "notes_on_the_results": {"notes": ["HSE06 can hold up moments and open a false gap in a compound of a 4d or 5d metal that is really a metal, as many ruthenates and molybdates are."]}, "run_times": {"this_property": ["HSE06 single point with band energies, 2 runs (24 atoms, 45 k-points, spin-polarised): 3.0 min (bands at 11 k-points) and 3.7 min (bands at 5 k-points) on 32 vCPUs (AMD EPYC).", "PBEsol+U single point (24 atoms, 10 k-points, spin-polarised): 26 s on 4 vCPUs (AMD EPYC).", "HSE06 single point (24 atoms, 45 k-points, spin-polarised): 1.9 min on 32 vCPUs (AMD EPYC).", "Together these used 4.6 vCPU-hours."]}}